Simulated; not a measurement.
{"title": "Ligand's substitution by a radical, on β-Si₃N₄(0001) with 6.0 NH₂ and 6.0 NH per nm²: first SiH₂(NHtBu)₂ binds at N–H and loses NHtBu as tBuNH₂; and in this step the radical NH₂ replaces the grafted group's H, which leaves as a radical", "sort": "ligand's substitution by a radical", "process": "Steps of this sort occur in a plasma's half-cycle of atomic layer deposition. These molecules and this surface are one of many combinations that were calculated for comparison, and need not be a working process.", "equation": "N–SiH₂(NHtBu)* + NH₂ → N–SiH(NH₂)(NHtBu)* + H", "notation": "A star marks what is bound to the surface. The atoms before a grafted atom count the surface's hydrogens that its ligands have taken, and it may be bonded to more. NHtBu is tert-butylamido.", "surface": "β-Si₃N₄(0001) with 6.0 NH₂ and 6.0 NH per nm², carrying the product of N–H* + SiH₂(NHtBu)₂ → N–SiH₂(NHtBu)* + tBuNH₂. Its Si atom is bonded to one NH of the face's own", "molecules": ["SiH₂(NHtBu)₂, bis(tert-butylamino)silane (BTBAS)", "NH₂, amino radical"], "series": [{"series": "on β-Si₃N₄(0001) with 6.0 NH₂ and 6.0 NH per nm²: first SiH₂(NHtBu)₂ binds at N–H and loses NHtBu as tBuNH₂; and in this step the radical NH₂ replaces the grafted group's L, which leaves as a radical", "what_changes": "which ligand L reacts", "here": "H"}, {"series": "on β-Si₃N₄(0001) with 6.0 NH₂ and 6.0 NH per nm²: first SiH₂(NHtBu)₂ binds at N–H and loses NHtBu as tBuNH₂; and in this step the radical R replaces the grafted group's H, which leaves as a radical", "what_changes": "the radical R", "here": "NH₂"}], "method": {"slab": "The slab was cut from the bulk crystal, with five atomic planes. Its lowest layers are held at the bulk's places, and their cut bonds are capped with H. Its top was annealed with the learned potential PET-MAD-S 1.6, and r²SCAN+rVV10 then chose among several forms. The cell has r²SCAN+rVV10's own lattice constants. The crystal's own narrow channels run straight through the slab, to its held back. For this record DFT relaxed all but the 60 held atoms of the slab's 176 (Si₄₆C₄H₅₆N₇₀), in a periodic cell of 13.16 by 13.16 Å at 120° (1.50 nm²) that is 27.5 Å high.", "dft": "Plane-wave PAW DFT in our DFT code, with a cutoff of 510 eV (around which the plane waves fade out), the Γ point alone, Gaussian smearing of 0.01 eV and a dipole correction. Each gas is one molecule in a box, at the same cutoff. Structures were converged on r²SCAN+rVV10's own forces, to 0.03 eV/Å unless a doubt says otherwise, by our optimiser, in which a learned potential only chooses the next point. Each energy is then a single point with a search for lower electronic states, magnetic ones included. The values in HSE06-D3(BJ), rev-vdW-DF2, RPBE and ωB97M-V are such single points on r²SCAN+rVV10's structures, and not those methods' own minima or saddles. RPBE has no dispersion term, so can put a state that dispersion binds, as it does a large adsorbed molecule, far too high.", "search": "The radical was set down by rule at the 2 most open sites, and the path was sought in DFT from there. A wider search, with a learned potential, gave no path that DFT followed without other bonds changing. Another path, or another reaction altogether, may exist.", "zero_point_terms": "They are harmonic, from the vibrations of 10 atoms at and around the reacting bonds, with all the others held. Each is for r²SCAN+rVV10's own states, and needn't suit a method whose value is between others.", "warnings": "The optimiser's points go through the program's interface for dynamics, which can warn of a trajectory's energy whenever the search jumps to an unrelated structure. A real change of electronic state at a given structure shows against its single point, and is then listed as a doubt."}, "known_errors": ["This sort of step hasn't been checked against measurements. Where 17 of our saddles' energies from the gas were set against experiments, mostly for small molecules on silicon and metals, r²SCAN+rVV10 was off by 0.38 eV on average (70% of their mean size), and too low in 16. On the same structures the error was 0.30 eV (55%) in rev-vdW-DF2, 0.28 eV (51%) in RPBE.", "On our structures, mostly of non-metals, VASP's single points repeated 133 of r²SCAN+rVV10's barriers to 0.008 eV on average (1% of their mean size), and 159 reaction energies to 0.012 eV (1%). A finer k-mesh moved such values by under 0.01 eV on average (under 1%), and by 0.17 eV at most.", "Energies are electronic ones, extrapolated to no smearing, with no zero-point, thermal or entropy terms and no spin–orbit coupling. They hold for this slab and coverage, and the slab's size wasn't varied for this case."], "reacting_bonds": {"where_the_product's_search_began": "at the grafted Si", "bonds_to_form": ["Si159–N177"], "bonds_to_break": ["Si159–H160"]}, "outcome": "No path for this step was found, so the barrier is unknown. One search ended thus: “What was to leave only moved into another bond.” The product is the lowest that a separate search with the potential found, relaxed by DFT.", "values": [{"quantity": "barrier", "definition": "No path was found.", "eV": null}, {"quantity": "reaction energy", "definition": "The energy of the products apart less that of the reactants apart. It's negative where the step releases energy.", "eV": {"r²SCAN+rVV10": -0.71, "HSE06-D3(BJ)": -0.82, "rev-vdW-DF2": -0.71, "RPBE": -0.37, "ωB97M-V": -0.82}, "agreement": "The slab's 4 methods with dispersion agree on the sign, and span 0.11 eV, or 15% of r²SCAN+rVV10's value. RPBE, without dispersion, has the same sign as r²SCAN+rVV10.", "zero_point_term_to_add_eV": {"r²SCAN+rVV10": -0.01}}], "states": {"about": "All of these are r²SCAN+rVV10's, unless a key names another method. An atom's number is its place in the cell, and a bonded neighbour is any atom within about 1.3 times the sum of the covalent radii, which at a saddle can be a mere contact. Stiff vibrations are the harmonic ones above 1300 cm⁻¹, of the atoms around the reacting bonds alone. Atoms' moments are Hirshfeld's. A slab's gap and edges are those of the whole thin slab at its k-points, surface states and underside included, so they aren't the material's own. Where a molecule has no bound empty level, its LUMO is a state of its box. The dipole is the whole cell's, and is positive where its positive end is on top.", "in_order": [{"state": "the surface before the step", "is": "a minimum", "lengths_Å": {"Si159–H160": 1.49}, "stiff_vibrations_per_cm": [1342, 2145, 2181, 3397, 3510], "bonded_neighbours_Å": {"Si159": "H160 1.49, H161 1.49, N134 1.70, N166 1.73", "H160": "Si159 1.49"}, "bader_charges_e": {"Si159": 3.03, "H160": -0.72}, "gap_eV": {"r²SCAN+rVV10": 3.76, "HSE06-D3(BJ)": 4.21}, "band_edges_from_the_vacuum_eV": {"r²SCAN+rVV10": {"highest_filled": -4.31, "lowest_empty": -0.55}, "HSE06-D3(BJ)": {"highest_filled": -4.9, "lowest_empty": -0.7}}, "dipole_e_Å": 0.71}, {"state": "the arriving gas", "is": "a molecule of NH₂", "stiff_vibrations_per_cm": [1533, 3361, 3453], "bonded_neighbours_Å": {"N177": "H178 1.03, H179 1.03"}, "bader_charges_e": {"N177": -0.67}, "moments_muB": {"molecule": 1.0, "N177": 0.9}, "homo_lumo_gap_eV": {"r²SCAN+rVV10": 3.94, "HSE06-D3(BJ)": 5.17}}, {"state": "the surface after the step", "is": "a minimum", "lengths_Å": {"Si159–N177": 1.74}, "stiff_vibrations_per_cm": [1416, 1576, 2168, 3354, 3407, 3519, 3611], "bonded_neighbours_Å": {"Si159": "H161 1.49, N134 1.71, N166 1.72, N177 1.74", "N177": "H178 1.01, H179 1.01, Si159 1.74"}, "bader_charges_e": {"Si159": 3.13, "N177": -1.53}, "gap_eV": {"r²SCAN+rVV10": 3.75, "HSE06-D3(BJ)": 4.23}, "band_edges_from_the_vacuum_eV": {"r²SCAN+rVV10": {"highest_filled": -4.37, "lowest_empty": -0.62}, "HSE06-D3(BJ)": {"highest_filled": -4.96, "lowest_empty": -0.73}}, "dipole_e_Å": 0.66}, {"state": "the leaving gas", "is": "an atom of H", "bonded_neighbours_Å": {"H160": "none"}, "bader_charges_e": {"H160": 0.0}, "moments_muB": {"molecule": 1.0, "H160": 1.0}}]}, "structures": {"about": "Positions in Å of the reacting groups and the atoms that hold them, with the vacuum along +z. The slab is periodic in its plane, so two bonded atoms may be printed a cell apart. The minima and saddles are r²SCAN+rVV10's.", "the surface before the step": "N134 1.97 8.93 14.44; Si159 2.33 9.42 16.02; H160 3.62 10.15 16.15; H161 2.47 8.16 16.82; N166 1.12 10.50 16.63", "the surface after the step": "N134 2.00 8.93 14.43; Si159 1.72 9.34 16.07; H161 1.66 8.07 16.83; N166 0.23 10.16 16.31; N177 3.05 10.35 16.57; H178 2.97 10.80 17.48; H179 3.98 9.96 16.48"}, "run_times": ["search for the lowest product with the learned potential PET-MAD and D3(BJ), 2 runs (179 to 192 atoms): 846 to 1,278 s each on 16 vCPUs (AMD EPYC).", "first guesses at the step's saddles with the learned potential PET-MAD and D3(BJ) (192 atoms): 694 s on 16 vCPUs (AMD EPYC).", "relaxations with a learned potential, and not DFT (176 atoms): 66 s on one shared H100.", "checks of the proposed structures with the learned potential PET-MAD and D3(BJ) (192 atoms): 89 s on 8 vCPUs (AMD EPYC).", "r²SCAN+rVV10 relaxation in our DFT code, with the learned potential PET-MAD choosing the steps, 13 runs (159 to 179 atoms): 34 to 1,121 s each on 16 vCPUs (AMD EPYC, Intel Xeon).", "r²SCAN+rVV10 single point in our DFT code, with a search for lower electronic states, 15 runs (159 to 179 atoms): 48 to 410 s each on 16 vCPUs (AMD EPYC, AMD EPYC 9755, Intel Xeon).", "r²SCAN+rVV10 relaxation of a molecule in our DFT code, with the learned potential PET-MAD choosing the steps (33 atoms): 34 s on 16 vCPUs (AMD EPYC).", "r²SCAN+rVV10 single point of a molecule in our DFT code, with a search for lower electronic states (33 atoms): 30 s on 16 vCPUs (AMD EPYC).", "search for the step's paths with the learned potential PET-MAD and D3(BJ) (179 atoms): 11,476 s on 16 vCPUs (AMD EPYC).", "r²SCAN+rVV10 relaxation of a molecule in our DFT code, with the learned potential PET-MAD choosing the steps, 2 runs (1 to 3 atoms): 33 to 35 s each on 8 vCPUs (AMD EPYC).", "r²SCAN+rVV10 single point of a molecule in our DFT code, with a search for lower electronic states, 2 runs (1 to 3 atoms): 23 to 34 s each on 8 vCPUs (AMD EPYC).", "r²SCAN+rVV10 search for saddles and their ends in our DFT code, with the learned potential PET-MAD choosing the steps, 2 runs (179 atoms): 15,924 to 26,298 s each on 16 vCPUs (AMD EPYC, Intel Xeon).", "rev-vdW-DF2 single point in our DFT code, with a search for lower electronic states, 3 runs (176 to 178 atoms): 65 to 97 s each on 16 vCPUs (AMD EPYC, AMD EPYC 9755, Intel Xeon).", "RPBE single point in our DFT code, with a search for lower electronic states, 3 runs (176 to 178 atoms): 34 to 45 s each on 16 vCPUs (AMD EPYC, Intel Xeon).", "HSE06-D3(BJ) single point in our DFT code, with a search for lower electronic states, 2 runs (178 atoms): 16 to 18 s each on one H100.", "ωB97M-V single point in our DFT code, with a search for lower electronic states, 2 runs (178 atoms): 26 to 33 s each on one H100.", "rev-vdW-DF2 single point of a molecule in our DFT code, with a search for lower electronic states, 2 runs (1 to 3 atoms): 10 to 13 s each on 8 vCPUs (AMD EPYC).", "RPBE single point of a molecule in our DFT code, with a search for lower electronic states, 2 runs (1 to 3 atoms): 7 to 11 s each on 8 vCPUs (AMD EPYC).", "HSE06-D3(BJ) single point of a molecule in our DFT code, with a search for lower electronic states, 2 runs (1 to 3 atoms): 8 to 11 s each on 8 vCPUs (AMD EPYC).", "ωB97M-V single point of a molecule in our DFT code, with a search for lower electronic states, 2 runs (1 to 3 atoms): 18 to 111 s each on 8 vCPUs (AMD EPYC, Intel Xeon).", "HSE06-D3(BJ) single point in our DFT code, with a search for lower electronic states (176 atoms): 14 s on one H200.", "ωB97M-V single point in our DFT code, with a search for lower electronic states (176 atoms): 25 s on one H200.", "rev-vdW-DF2 single points on 2 structures in our DFT code, with a search for lower electronic states (179 atoms): 204 s on 16 vCPUs (AMD EPYC 9755).", "RPBE single points on 2 structures in our DFT code, with a search for lower electronic states (179 atoms): 140 s on 16 vCPUs (AMD EPYC 9755).", "HSE06-D3(BJ) single points on 2 structures in our DFT code, with a search for lower electronic states (179 atoms): 54 s on one H100.", "ωB97M-V single points on 2 structures in our DFT code, with a search for lower electronic states (179 atoms): 55 s on one H100.", "r²SCAN+rVV10 force constants by finite differences in our DFT code, 4 runs (176 to 179 atoms): 466 to 1,625 s each on 16 vCPUs (AMD EPYC, Intel Xeon).", "r²SCAN+rVV10 force constants by finite differences in our DFT code, 2 runs (1 to 3 atoms): 24 to 62 s each on 8 vCPUs (AMD EPYC)."]}